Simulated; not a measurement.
{"formula": "Cd3P2", "space_group": "P4_2/nmc", "property": "a calculation that gave no result", "of": "a U for most anions' p and metals' d shells, and the gap", "method": {"name": "ACBN0, starting from the crystal as relaxed in r²SCAN", "program": "Octopus 16.4", "in_general": "ACBN0 gives most anions' p shells and most metals' filled or filling d shells a U, from their Hartree–Fock energy, self-consistently in PBEsol without spin–orbit coupling. Its orbitals aren't orthogonalised, which can change gaps by 1 eV. A magnet starts from its ground state's order, and its orbitals' states aren't searched. On 67 crystals, four magnetic, our tests missed measured gaps by 0.5 eV on average, and by up to 2.4. Our own scripts read the gaps from them.", "caveats": ["This is the tetragonal Cd₃P₂, of the Zn₃P₂ type. It has also been described as cubic."]}, "notes": ["Its times may leave out other runs that it had begun."], "structure": {"origin_choice": 2, "cell": {"a": 8.788, "c": 12.341}, "sites": [["Cd", "8g", 0.25, 0.0398, 0.1325], ["Cd", "8g", 0.25, 0.5068, 0.3998], ["Cd", "8g", 0.25, 0.5355, 0.8511], ["P", "4c", 0.75, 0.25, 0.0073], ["P", "4d", 0.25, 0.25, 0.4906], ["P", "8f", 0.0075, 0.9925, 0.25]], "relaxed_in": "r²SCAN", "starting_structure": "a calculated one from the Materials Project"}, "notes_on_the_results": {"notes": ["The calculation was stopped at our limit on time or memory, which doesn't show that ACBN0 fails here."]}, "run_times": {"this_calculation": ["Octopus, PBEsol ACBN0 self-consistent DFT+U ground state, unfinished (40 atoms, 2×2×2 k-mesh, 52×52×74 real-space grid): 9.8 h on 60 vCPUs (Intel Xeon)."]}}